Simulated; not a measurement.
{"formula": "AgIn2Ga2", "space_group": "Ibam", "property": "electric field gradients and quadrupole couplings", "method": {"name": "r²SCAN", "program": "dft", "known_error": "In our tests on 74 crystals, 83 quadrupole couplings of various elements lay typically 10% from the measured ones, and within 25% four times in five, though small ones can be far off."}, "notes": ["The gradients are for atoms at rest. Vzz is the tensor's principal value of largest size. A coupling is the size of eQVzz/h, for the isotope's tabulated quadrupole moment Q (Stone, IAEA, INDC(NDS)-0833, 2021).", "Spin–orbit coupling is left out, which can move the gradients at and beside In. In our tests it moved some heavy elements' by next to nothing, and Bi's in Bi₂Se₃ by over half."], "caution": "Some of these results are doubtful; see the notes after them.", "structure": {"cell": {"a": 6.537, "b": 11.583, "c": 5.837}, "sites": [["Ag", "4a", 0, 0, 0.25], ["In", "8j", 0.1779, 0.3729, 0], ["Ga", "8j", 0.2542, 0.1366, 0]], "relaxed_in": "r²SCAN", "starting_structure": "a calculated one from the Alexandria database"}, "values": {"sites": {"Ag": {"Vzz_1e21_V_per_m2": 2.69, "asymmetry": 0.22}, "In": {"Vzz_1e21_V_per_m2": -3.83, "asymmetry": 0.63, "isotope": "115In", "quadrupole_coupling_size_MHz": 71.5, "highest_NQR_line_MHz": 11.5}, "Ga": {"Vzz_1e21_V_per_m2": -1.74, "asymmetry": 0.25, "Vzz_axis": "at 33° to its shortest bond (to Ag)", "isotope": "69Ga", "quadrupole_coupling_size_MHz": 7.18, "highest_NQR_line_MHz": 3.63}}}, "ground_state": {"method": "r²SCAN", "program": "dft", "energy_above_hull_meV_per_atom": 86, "magnetic_order": "none"}, "notes_on_the_results": {"notes": ["At Ga, a coarser mesh of k-points changes the gradient by 8%.", "By Löwdin's projections, Ga's p orbital along the axis of Vzz holds 0.74 electrons, and the two across it 0.68 each on average. These counts move charge from anions to cations, so they compare only between sites with like neighbours, and to about 0.03 electron. In our tests an imbalance of under 0.2 electron followed the gradient poorly.", "At Ag and In, a coarser mesh of k-points may change the gradient by up to a quarter, or by 0.04 × 10²¹ V/m² where it is small."]}, "run_times": {"this_property": ["r²SCAN single point with electric field gradients, 2 runs (10 atoms): 12 s (864 k-points) and 27 s (2,000 k-points) on 16 vCPUs (AMD EPYC).", "r²SCAN single point (10 atoms, 432 k-points): 52 s on 4 vCPUs (AMD EPYC).", "Together these used 14 vCPU-minutes."]}}